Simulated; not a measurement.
{"formula": "Zr2NbTe4", "space_group": "C2/m", "property": "orbital make-up of the electronic states", "method": {"name": "r²SCAN+rVV10, with Löwdin's projections of the states", "program": "our DFT code", "known_error": "In our tests on 61 crystals, our DFT code and VASP agreed within 0.05 eV on a centre and 1 point on a share nine times in ten, but another choice of orbitals often changes a share by 10 to 60% of itself, and typically moves a centre by 0.1 eV, or by 0.3 for an early metal's d and 0.7 for a metal's p."}, "notes": ["Our DFT code projects the states on free atoms' orbitals, made orthogonal by Löwdin's method, and our own script averages over energy, so counts and shares are approximate.", "A shell's centre is the mean energy of the middle 80% of its filled states, over all its element's atoms, and its marks are the means around their 10% and 90% points. Its count includes its share of the bonds, so a formally empty shell has one too.", "Energies are from the Fermi level, and states are counted down to −17 eV. A shell may have gaps between its marks, so its centre is a mean and needn't be a level. Weight in a distant band can pull a mark far out, and the centre too.", "Densities of states are of both spins, and are converged to about 5%, except beside narrow peaks and in dips. Those at the Fermi level are averaged over about 0.1 eV, so beside a steep edge they take in its tail.", "The rest of the states lies in shells that aren't named, such as most elements' outer s, or in no orbital, as between the atoms. Most metals' empty p shells aren't projected on, so their neighbours' counts and shares take in part of that weight.", "These states are calculated without spin–orbit coupling, which would split Te 5p.", "The remaining notes are on the crystal's structure and ground state.", "r²SCAN+rVV10 can give a metal moments that are too large, or that the real one lacks, and can choose the wrong order."], "caution": "The crystal's structure or ground state is in some doubt; see the notes after the results.", "structure": {"cell": {"a": 15.111, "b": 3.878, "c": 7.141, "beta": 117.14}, "sites": [["Zr", "4i", 0.2511, 0, 0.2907], ["Nb", "2a", 0, 0, 0], ["Te", "4i", 0.1055, 0, 0.4437], ["Te", "4i", 0.3697, 0, 0.0423]], "relaxed_in": "r²SCAN+rVV10", "starting_structure": "a calculated one from the Alexandria database"}, "values": {"filled_shells": {"Zr 4d": {"electrons_per_atom": 3.1, "centre_eV": -2.54, "lower_mark_eV": null, "upper_mark_eV": -0.3}, "Nb 4d": {"electrons_per_atom": 4.4, "centre_eV": -2.23, "lower_mark_eV": -6.3, "upper_mark_eV": -0.4}, "Te 5s": {"electrons_per_atom": 1.7, "centre_eV": -11.91, "lower_mark_eV": -12.6, "upper_mark_eV": -10.0}, "Te 5p": {"electrons_per_atom": 4.3, "centre_eV": -3.62, "lower_mark_eV": -5.3, "upper_mark_eV": -2.0}}, "states_at_the_fermi_level_per_eV_per_atom": 0.38, "mean_states_per_eV_per_atom_in_ranges_from_the_fermi_level": {"−1.5 to 0 eV": 0.49, "−0.3 to 0 eV": 0.54, "0 to 0.3 eV": 0.38, "0 to 1.5 eV": 0.62}, "shares_at_the_fermi_level_percent": {"Zr 4d": 63, "Te 5p": 16, "Nb 4d": 16, "Te 5s": 1, "the rest": 4}, "states_at_the_fermi_level_per_eV_per_atom_of_its_element": {"Zr 4d": 0.83, "Nb 4d": 0.42, "Te 5s": 0.004, "Te 5p": 0.11}}, "ground_state": {"method": "r²SCAN+rVV10", "program": "our DFT code", "energy_above_hull_meV_per_atom": 58, "magnetic_order": "antiferromagnetic"}, "notes_on_the_results": {"notes": ["Part of Zr 4d lies far down, among the s bands, which pull its lower mark down to −7.2 eV, so that isn't given as a value.", "Within 1.5 eV of the Fermi level the density of states, per eV and atom and averaged over about 0.1 eV, is highest (0.86) at +0.75 eV. Within 1.5 eV of the Fermi level it is lowest (0.10) at −1.40 eV.", "The remaining notes are on the crystal's structure and ground state.", "In its magnetic order, a distortion shifts atoms by up to 0.01 Å, which is averaged out in the structure that is given."]}, "run_times": {"this_property": ["Our DFT code, r²SCAN+rVV10 single point with density of states (14 atoms, 180 k-points, 1,210-point k-mesh for the density of states, spin-polarised): 7.2 min on 16 vCPUs (Intel Xeon)."]}}